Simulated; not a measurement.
{"formula": "NdNbO4", "space_group": "C2/c", "property": "Seebeck coefficient against doping and temperature", "of": {"carriers": "holes"}, "method": {"name": "Boltzmann equation at a constant relaxation time, on HSE06's bands without spin–orbit coupling, as our own script fitted them to its levels and r²SCAN's", "program": "Our DFT code and BoltzTraP2 26.3.1", "known_error": "In our only tests with gaps over 1 eV in r²SCAN, on three oxides and TiCoSb, whose gaps reach 2.2 eV, it fell short of all 14 measured coefficients, typically by a third. Those tests were with spin–orbit coupling."}, "notes": ["BoltzTraP2 interpolated the bands from 275 k-points that symmetry leaves distinct, and misses further points near the edges by about 1 meV.", "Each mass is that of one parabolic band with as many holes and the same conductivity or Seebeck coefficient.", "The values without an axis are for grains of all orientations side by side. In so low a symmetry the axes are the conductivity's principal ones, which are found anew at each doping and temperature.", "While one sign of carrier conducts, the coefficient depends on how the relaxation time changes with energy, and not on its length. The second set of values has scattering in proportion to the density of states, which in doped crystals missed measurements by more, nearly always falling short, and sometimes had the wrong sign.", "Doping only moves the Fermi level in the static crystal's bands, which is crude at 10²¹ per cm³. Phonon drag and polarons are left out, and whether the crystal can be so doped or so heated isn't calculated.", "The remaining notes are on the crystal's structure and ground state.", "Nd is calculated as trivalent, with its 4f electrons held in the core, so their moment and levels are left out. Its PAW file is pslibrary's, regenerated with an added f projector that was set by agreement with VASP.", "The gap in r²SCAN is usually too narrow, but the 4f levels that are left out, above all Pr's and Tb's, can really lie inside a wide gap, and make the real one narrower still."], "caution": "Some of these results are doubtful; see the notes after them.", "structure": {"cell": {"a": 7.303, "b": 11.363, "c": 5.197, "beta": 131.76}, "sites": [["Nd", "4e", 0, 0.1284, 0.25], ["Nb", "4e", 0, 0.608, 0.25], ["O", "8f", 0.1527, 0.2928, 0.6598], ["O", "8f", 0.2421, 0.4665, 0.1852]], "relaxed_in": "r²SCAN", "starting_structure": "a measured one from the Crystallography Open Database"}, "values": {"net_doping_per_cm3": [1e+18, 1e+19, 1e+20, 1e+21], "seebeck_coefficient_microvolt_per_K": {"300 K": [642, 444, 257, 108], "600 K": [754, 556, 360, 177], "900 K": [814, 616, 418, 227]}, "seebeck_coefficient_with_scattering_by_density_of_states_microvolt_per_K": {"300 K": [548, 351, 165, 47], "600 K": [664, 466, 271, 99], "900 K": [733, 534, 338, 151]}, "seebeck_coefficient_by_axis_microvolt_per_K": {"best conducting": {"300 K": [638, 441, 253, 98], "600 K": [744, 546, 350, 166], "900 K": [804, 606, 408, 218]}, "second": {"300 K": [633, 435, 246, 102], "600 K": [746, 548, 352, 173], "900 K": [809, 610, 413, 223]}, "third": {"300 K": [702, 505, 321, 156], "600 K": [809, 611, 413, 218], "900 K": [850, 651, 453, 256]}}, "conductivity_over_relaxation_time_1e18_per_ohm_m_s": {"300 K": [0.014, 0.14, 1.3, 11], "600 K": [0.0098, 0.098, 0.97, 8.5], "900 K": [0.0072, 0.072, 0.71, 6.5]}, "conductivity_over_relaxation_time_by_axis_1e18_per_ohm_m_s": {"best conducting": {"300 K": [0.022, 0.22, 2.1, 17], "600 K": [0.015, 0.15, 1.5, 12], "900 K": [0.01, 0.1, 1.0, 9.2]}, "second": {"300 K": [0.015, 0.15, 1.5, 11], "600 K": [0.01, 0.1, 1.0, 8.5], "900 K": [0.0073, 0.073, 0.72, 6.5]}, "third": {"300 K": [0.0036, 0.036, 0.37, 4.8], "600 K": [0.0043, 0.043, 0.43, 4.5], "900 K": [0.0039, 0.039, 0.39, 3.8]}}, "fermi_level_below_the_valence_band_top_eV": {"300 K": [-0.12, -0.06, 0.0, 0.09], "600 K": [-0.32, -0.2, -0.08, 0.05], "900 K": [-0.55, -0.37, -0.19, 0.0]}, "conductivity_mass_in_electron_masses": {"300 K": [2.1, 2.1, 2.1, 2.6], "600 K": [2.9, 2.9, 2.9, 3.3], "900 K": [3.9, 3.9, 4.0, 4.3]}, "seebeck_mass_in_electron_masses": {"300 K": [3.2, 3.2, 3.3, 3.9], "600 K": [3.8, 3.8, 3.8, 3.9], "900 K": [4.0, 4.0, 4.0, 4.0]}, "highest_power_factor_over_relaxation_time_1e10_W_per_m_K2_s": {"300 K": 13, "600 K": 27, "900 K": 33}, "doping_at_that_power_factor_per_cm3": {"300 K": 6e+20, "600 K": 1e+21, "900 K": 1e+21}, "seebeck_coefficient_at_that_power_factor_microvolt_per_K": {"300 K": 135, "600 K": 177, "900 K": 227}, "gap_of_these_bands_eV": 5.29}, "ground_state": {"method": "r²SCAN", "program": "our DFT code", "energy_above_hull_meV_per_atom": 0, "magnetic_order_without_4f_moments": "none"}, "notes_on_the_results": {"notes": ["The bands are r²SCAN's, corrected by a fit to HSE06's own levels at 62 k-points. Near the edges the fit misses a point that is left out of it by about 3 meV, on average.", "The bands have a gap of 5.29 eV, against a gap of 4.23 eV in r²SCAN. The 4f electrons of Nd are held in the core. That leaves out their moments, which would scatter the carriers, and their levels, which may lie in the gap and trap them.", "Within 0.3 eV of their top, the valence bands have maxima at Γ (one valley), at a point near k = (0.25, 0.99, −0.31) (2 valleys, 0.07 eV lower), at a point near k = (0, 0.69, 0) (2 valleys, 0.19 eV lower) and at a point near k = (0.13, 0.99, 0.08) (2 valleys, 0.29 eV lower). Here k is in the reciprocal axes of the conventional cell. Valleys with a barrier of under 15 meV between them count as one.", "These bands leave out spin–orbit coupling, which our DFT code can't give with the PAW files that we made to hold 4f in the core. It would change the coefficient wherever it splits or moves a band's edge. In VASP's r²SCAN, the bands have a gap of 4.21 eV with it, and a gap of 4.22 eV without.", "The highest power factor is sought among the dopings of 10¹⁷ to 10²¹ per cm³ that give the coefficient the carriers' own sign, and leave the Fermi level within 0.5 eV of the gap. At 600 and 900 K it is still rising at one of those limits."]}, "run_times": {"this_property": ["Our DFT code, r²SCAN single point with band energies, 4 runs (12 atoms, 60 k-points): from 8 s (bands at 14 k-points) to 11 s (bands at 75 k-points) on 4 vCPUs, summing to 36 s.", "Our DFT code, r²SCAN single point with band energies (12 atoms, 60 k-points, bands at 218 k-points): 10 s on 16 vCPUs (AMD EPYC).", "Gaussian-process model of a hybrid's correction to the bands, 3 runs: 2 to 3 s each on 4 vCPUs (Intel Xeon), summing to 7 s.", "Our DFT code, HSE06 single point with band energies, 2 runs (12 atoms, 32 k-points, light settings): 94 s (bands at 20 k-points) and 2.7 min (bands at 28 k-points) on 16 vCPUs (AMD EPYC).", "BoltzTraP2, band interpolation and Boltzmann transport (12 atoms, 11 bands, 275 irreducible k-points): 8 s on 4 vCPUs (Intel Xeon).", "BoltzTraP2, band interpolation and search for valleys (12 atoms, 11 bands, 275 irreducible k-points): 4 s on 4 vCPUs (Intel Xeon).", "Together these used 75 vCPU-minutes."]}}